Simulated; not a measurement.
{"formula": "TiCoAs", "space_group": "F-43m", "property": "effective masses", "method": {"name": "r²SCAN without spin–orbit coupling or phonons, as the bare bands' conductivity masses, averaged over each edge's carriers at 300 K", "program": "The DFT code and BoltzTraP2 26.3.1", "known_error": "We have no test on the edges of a gap that may lie between d levels, whose masses depend strongly on the functional."}, "notes": ["The distance to the next band is the least at one k-point, among the states within 0.1 eV of the edge.", "Spin–orbit coupling splits a degenerate valence top, and in our tests on nine cubic crystals made the holes' density-of-states mass 1.8 times lighter.", "The remaining notes are on the crystal's structure and ground state.", "The gap in r²SCAN is typically 20 to 30% too narrow, by our tests."], "values": {"electron_mass_mₑ": 2.4, "electron_density_of_states_mass_mₑ": 5.6, "effective_density_of_conduction_states_at_300_K_per_cm3": 3.3e+20, "conduction_bottom_at": "X", "distance_to_the_next_conduction_band_eV": 0.2, "hole_mass_mₑ": 1.2, "hole_density_of_states_mass_mₑ": 5.8, "effective_density_of_valence_states_at_300_K_per_cm3": 3.5e+20, "valence_top_at": "Γ", "distance_to_the_next_valence_band_eV": 0.0}, "structure": {"cell": {"a": 5.566}, "sites": [["Ti", "4a", 0, 0, 0], ["Co", "4c", 0.25, 0.25, 0.25], ["As", "4b", 0.5, 0.5, 0.5]], "relaxed_in": "r²SCAN", "starting_structure": "a calculated one from the Open Quantum Materials Database"}, "ground_state": {"method": "r²SCAN", "program": "dft", "energy_above_hull_meV_per_atom": 0, "magnetic_order": "none"}, "notes_on_the_results": {"notes": ["Three bands meet at the valence top."]}, "run_times": {"this_property": ["r²SCAN single point with band energies, 6 runs (3 atoms, 6×6×6 k-mesh): from 5 s (bands at 56 k-points) to 11 s (bands at 320 k-points) on 4 vCPUs (AMD EPYC), summing to 49 s.", "BoltzTraP2, band interpolation and Boltzmann transport (3 atoms, 5 bands, 621 irreducible k-points): 62 s on 4 vCPUs (AMD EPYC).", "Together these used 7.4 vCPU-minutes."]}}